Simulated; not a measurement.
{"formula": "Rb2TcI2Cl4", "space_group": "I4/mmm", "property": "effective masses", "method": {"name": "r²SCAN+rVV10 without spin–orbit coupling or phonons, as the bare bands' conductivity masses, averaged over each edge's carriers at 300 K", "program": "The DFT code and BoltzTraP2 26.3.1"}, "notes": ["A carrier's mass is the harmonic mean over directions.", "The distance to the next band is the least at one k-point, among the states within 0.1 eV of the edge.", "Spin–orbit coupling on its heavy atoms can change the masses markedly.", "Spin–orbit coupling splits a degenerate valence top, and can make the holes' density-of-states mass lighter.", "The moments are held in their order, which a real crystal may have lost at 300 K. Another order, even of nearly the same energy, can halve or double a heavy mass.", "The remaining notes are on the crystal's structure and ground state.", "Without a U, the gap in r²SCAN+rVV10 of a compound with moments on an open d shell can be several times too narrow.", "With spin–orbit coupling a gap in r²SCAN+rVV10 is usually too narrow, so it needn't be nearer the real one than the gap without.", "r²SCAN+rVV10 can choose the wrong magnetic order, or give one to a crystal that really has none."], "caution": "Some of these results are doubtful; see the notes after them.", "values": {"electron_mass_mₑ": 6.8, "electron_masses_by_direction_mₑ": {"in the ab plane": 6.0, "along c": 9.4}, "electron_density_of_states_mass_mₑ": 14, "effective_density_of_conduction_states_at_300_K_per_cm3": 1.3e+21, "distance_to_the_next_conduction_band_of_its_spin_eV": 0.0, "hole_mass_mₑ": 1.5, "hole_masses_by_direction_mₑ": {"in the ab plane": 2.3, "along c": 0.88}, "hole_density_of_states_mass_mₑ": 3.0, "effective_density_of_valence_states_at_300_K_per_cm3": 1.3e+20, "distance_to_the_next_valence_band_of_its_spin_eV": 0.0}, "structure": {"cell": {"a": 7.489, "c": 10.109}, "sites": [["Rb", "4d", 0, 0.5, 0.25], ["Tc", "2a", 0, 0, 0], ["I", "4e", 0, 0, 0.2706], ["Cl", "8h", 0.2232, 0.2232, 0]], "relaxed_in": "r²SCAN+rVV10", "starting_structure": "a calculated one from the Alexandria database"}, "ground_state": {"method": "r²SCAN+rVV10", "program": "dft", "energy_above_hull_meV_per_atom": 22, "magnetic_order": "antiferromagnetic"}, "notes_on_the_results": {"notes": ["Two bands of one spin meet at the conduction bottom, to within 5 meV.", "Two bands of one spin meet at the valence top, to within 5 meV.", "The magnetic cell is twice as large as the crystal's primitive cell. That folds the bands, so the next band can be the same one, brought from another wavevector."], "on_the_method": {"known_error": "We have no test on magnets or on bands as narrow as its electrons', whose masses depend strongly on the functional, and whose real carriers often hop as small polarons."}}, "run_times": {"this_property": ["r²SCAN+rVV10 single point with band energies, 6 runs (18 atoms, 64 k-points, spin-polarised): from 11 s (bands at 20 k-points) to 1.8 min (bands at 320 k-points) on 16 vCPUs, summing to 5.5 min.", "BoltzTraP2, band interpolation and Boltzmann transport (18 atoms, 22 bands, 354 irreducible k-points): 9 s on 4 vCPUs (AMD EPYC).", "Together these used 89 vCPU-minutes."]}}